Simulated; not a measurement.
{"formula": "LaCoAl2", "space_group": "Cmcm", "property": "orbital make-up of the electronic states", "method": {"name": "r²SCAN, with Löwdin's projections of the states", "program": "our DFT code", "known_error": "In our tests on 61 crystals, our DFT code and VASP agreed within 0.05 eV on a centre and 1 point on a share nine times in ten, but another choice of orbitals often changes a share by 10 to 60% of itself, and typically moves a centre by 0.1 eV, or by 0.3 for an early metal's d and 0.7 for a metal's p."}, "notes": ["Our DFT code projects the states on free atoms' orbitals, made orthogonal by Löwdin's method, and our own script averages over energy, so counts and shares are approximate.", "A shell's centre is the mean energy of the middle 80% of its filled states, over all its element's atoms, and its marks are the means around their 10% and 90% points. Its count includes its share of the bonds, so a formally empty shell has one too.", "Energies are from the Fermi level, and states are counted down to −12 eV, or −17 for La 5d and Al 3p. A shell may have gaps between its marks, so its centre is a mean and needn't be a level. Weight in a distant band can pull a mark far out, and the centre too.", "Densities of states are of both spins, and are converged to about 5%, except beside narrow peaks and in dips. Those at the Fermi level are averaged over about 0.1 eV, so beside a steep edge they take in its tail.", "The rest of the states lies in shells that aren't named, such as most elements' outer s, or in no orbital, as between the atoms. Most metals' empty p shells aren't projected on, so their neighbours' counts and shares take in part of that weight.", "The d shell of La is wide enough to take in part of the neighbours' states, so its weight in the filled states and at the Fermi level can be too high.", "The f shell of La is empty in the free atom, so its count is mixed in from other states, and its weight in the filled states and at the Fermi level depends much on the projection.", "The remaining notes are on the crystal's structure and ground state.", "r²SCAN puts the magnetic metals Cr, Fe and Co too low in energy beside many of their compounds, so one that has been made can seem unstable, most of all where that element is among its competing phases."], "structure": {"cell": {"a": 4.217, "b": 10.159, "c": 7.096}, "sites": [["La", "4c", 0, 0.0427, 0.25], ["Co", "4c", 0, 0.7997, 0.25], ["Al", "8f", 0, 0.3239, 0.0568]], "relaxed_in": "r²SCAN", "starting_structure": "a calculated one from the Alexandria database"}, "values": {"filled_shells": {"La 5d": {"electrons_per_atom": 2.4, "centre_eV": -2.58, "lower_mark_eV": -6.0, "upper_mark_eV": -0.7}, "La 4f": {"electrons_per_atom": 0.2, "centre_eV": -1.58, "lower_mark_eV": -3.5, "upper_mark_eV": -0.5}, "Co 3d": {"electrons_per_atom": 8.0, "centre_eV": -1.74, "lower_mark_eV": -3.0, "upper_mark_eV": -0.8}, "Al 3p": {"electrons_per_atom": 2.1, "centre_eV": -2.95, "lower_mark_eV": -6.4, "upper_mark_eV": -0.7}}, "states_at_the_fermi_level_per_eV_per_atom": 0.43, "mean_states_per_eV_per_atom_in_ranges_from_the_fermi_level": {"−1.5 to 0 eV": 0.82, "−0.3 to 0 eV": 0.36, "0 to 0.3 eV": 0.53, "0 to 1.5 eV": 0.61}, "shares_at_the_fermi_level_percent": {"Al 3p": 29, "Co 3d": 27, "La 5d": 27, "La 4f": 3, "the rest": 14}, "states_at_the_fermi_level_per_eV_per_atom_of_its_element": {"La 5d": 0.46, "La 4f": 0.051, "Co 3d": 0.47, "Al 3p": 0.25}}, "ground_state": {"method": "r²SCAN", "program": "our DFT code", "energy_above_hull_meV_per_atom": 63, "magnetic_order": "none"}, "notes_on_the_results": {"notes": ["Within 1.5 eV of the Fermi level the density of states, per eV and atom and averaged over about 0.1 eV, is highest (1.41) at the lower end of that range. Within 1.5 eV of the Fermi level it is lowest (0.34) at −0.25 eV."]}, "run_times": {"this_property": ["Our DFT code, r²SCAN single point with density of states (8 atoms, 405 k-points, 2,890-point k-mesh for the density of states): 30 s on 16 vCPUs (Intel Xeon)."]}}